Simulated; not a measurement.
{"formula": "Na3AsS3", "space_group": "P2_13", "property": "relaxed structure and formation energy", "method": {"name": "r²SCAN", "program": "dft", "known_error": "On compounds other than oxides and halides in our tests, it missed measured formation enthalpies by 0.06 eV per atom and volumes by 1.6% on average. Its competing phases and elements may have used one too. Put on one zero, their energies agreed within 0.13 meV per atom in nine of ten, but about one magnetic run in fifty ended in another state."}, "notes": ["A learned potential took the relaxation's first steps, and DFT finished it. No distortion of lower symmetry was looked for, except any that an order of spins or orbitals brings, so the crystal may be unstable against one.", "The hull is built from a list of measured and predicted phases of these elements, in the same method. Most of those were relaxed by a learned potential and then loosely by DFT, which in a few left the potential's cell as it was.", "A label such as Na1 counts that element's sites, in the structure's order.", "The gap in r²SCAN is typically 20 to 30% too narrow, by our tests."], "structure": {"cell": {"a": 8.533}, "sites": [["Na", "4a", 0.0814, 0.0814, 0.0814], ["Na", "4a", 0.3115, 0.3115, 0.3115], ["Na", "4a", 0.8183, 0.8183, 0.8183], ["As", "4a", 0.5278, 0.5278, 0.5278], ["S", "12b", 0.0016, 0.2245, 0.3948]], "relaxed_in": "r²SCAN", "before_relaxation": {"source": "a measured one from the Crystallography Open Database", "space_group": "P2_13", "cell": {"a": 8.566}, "sites": [["Na", "4a", 0.0779, 0.0779, 0.0779], ["Na", "4a", 0.3108, 0.3108, 0.3108], ["Na", "4a", 0.8171, 0.8171, 0.8171], ["As", "4a", 0.5285, 0.5285, 0.5285], ["S", "12b", 0.0014, 0.222, 0.3958]]}}, "values": {"formation_energy_eV_per_atom": -1.018, "energy_above_hull_meV_per_atom": 0, "cohesive_energy_eV_per_atom": 3.16, "band_gap_eV": 2.89, "gap_is_direct": false, "least_direct_gap_eV": 2.95, "density_g_per_cm3": 2.57, "volume_Å3_per_atom": 22.19, "magnetic_order": "none", "dimensions_of_bonding": 3, "is_polar": false, "nearest_neighbours_Å": {"As–S": 2.26, "Na–S": 2.83}, "neighbours": {"Na1": "6 S (3 at 3.02 and 3 at 3.13 Å), 1 Na at 3.40 Å and 3 As at 3.49 Å", "Na2": "6 S (3 at 2.84 and 3 at 3.00 Å) [NaS₆ octahedron, angles 72 to 106°]", "Na3": "6 S (3 at 2.83 and 3 at 3.00 Å)", "As": "3 S at 2.26 Å and 4 Na (1 at 3.20 and 3 at 3.49 Å)", "S": "1 As at 2.26 Å and 6 Na at 2.83 to 3.13 Å"}, "shortest_distances_of_other_pairs_Å": {"Na–Na": 3.35}, "lowest_mixture_of_other_formulas": [{"formula": "Na3AsS4", "space_group": "P-42_1c", "share_of_atoms": 0.686, "formation_energy_eV_per_atom": -0.925, "structure_is_by_analogy": true}, {"formula": "Na2S", "space_group": "Fm-3m", "share_of_atoms": 0.257, "formation_energy_eV_per_atom": -1.274, "structure_is_from": "the Materials Project"}, {"formula": "As", "share_of_atoms": 0.057}], "energy_above_that_mixture_meV_per_atom": -56}, "measured": ["Measured at an unlisted temperature: a = 8.566 Å (Palazzi, Acta Crystallographica B 32, 3175, 1976; COD 2107172). The relaxed volume is 1.1% smaller. In the measured cell, the relaxed fractional coordinates put every atom within 0.06 Å of its measured place.", "Measured: density 2.47 g/cm³.", "Measured: volume 22.45 Å³/atom (diffraction)."], "notes_on_the_results": {"notes": ["Through its 6 S, Na1 shares faces with 2 Na, edges with 6 Na, and corners with 12 Na (Na–S–Na 120 to 145°) and 6 As. Through its 6 S, Na2 shares faces with 4 Na and 1 As, edges with 3 Na, and corners with 12 Na (Na–S–Na 138 to 151°) and 3 As. Through its 6 S, Na3 shares faces with 4 Na, edges with 3 Na and 3 As, and corners with 12 Na (Na–S–Na 136 to 151°). Through its 3 S, As shares a face with 1 Na, edges with 3 Na, and corners with 9 Na.", "The formation energy is relative to bcc Na, black As (not its usual form) and orthorhombic S₈.", "Learned potentials relaxed some other structures of this formula and put them higher, and DFT didn't calculate them, so one may still be lower. The nearest is in space group Pna2_1, and is estimated to lie about 25 meV per atom higher.", "The relaxed crystal is itself among the listed phases, one from the Materials Project, and the Materials Project or the COD lists a sample in its space group.", "No moments survive from a start with parallel spins.", "The band gap is indirect, from a point near k = (0.33, 0, 0) to a point near k = (0.47, 0.4, 0.4). The least direct gap lies at a point near k = (0.43, 0, 0.18). Here k is in the reciprocal axes of the conventional cell."]}, "run_times": {"relaxation_and_ground_state": ["r²SCAN single point, 2 runs (28 atoms): 23 s (54 k-points) and 29 s (3×3×3 k-mesh, spin-polarised) on 4 vCPUs (AMD EPYC).", "r²SCAN relaxation (28 atoms, 3×3×3 k-mesh, 4 steps): 15 s on 16 vCPUs (AMD EPYC).", "r²SCAN single point with band energies, 2 runs (28 atoms, 3×3×3 k-mesh): 19 s (bands at 32 k-points) and 26 s (bands at 41 k-points) on 16 vCPUs (AMD EPYC).", "Together these used 19 vCPU-minutes."]}}